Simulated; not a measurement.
{"formula": "SrSc2O4", "space_group": "Pnma", "property": "point defect", "of": {"defect": "interstitial Sc"}, "method": {"name": "r²SCAN supercell at one k-point, searched from several starting structures in PBEsol, relaxed in VASP, given its energies by single points in our DFT code, corrected for its size, and set against HSE06's band edges", "program": "VASP 6.6.1 for the supercells' structures, with our DFT code for their energies, our DFT code for the band edges and the permittivity, and pydefect 0.10.1 for the correction", "known_error": "This sort of defect wasn't checked systematically, but donors' levels deeper than 0.1 eV were 0.4 eV from measured ones on average, and anion vacancies' 0.6 eV; formation energies were 0.5 eV off for Schottky and Frenkel pairs, nearly all in halides, and a like calculation of neutral oxygen vacancies was 0.8 eV off. All those tests but the oxygen vacancies' had VASP's energies for the supercells, and not our DFT code's. The cells weren't relaxed again in our DFT code, which would usually change the energies only slightly. A capture's relaxation and emission peak are more sensitive to that."}, "notes": ["Charges from +3 to −1 were calculated, in a supercell of 84 atoms whose images lie 9.6 Å apart. There, at one mean-value k-point, away from Γ, VASP relaxed 17 defect structures with PBEsol, and then, with r²SCAN, the best at each charge that the defect held. A relaxation stops, often at its first step in the second functional, once it is predicted to gain under 4 meV more in the first or 8 meV in the second, and that gain is counted. One that runs out of steps may have up to 50 meV left. The size correction (after Kumagai and Oba) uses a static permittivity of 16 to 21 by axis.", "Where Sc has a partly filled d or f shell, its levels are less sure, since r²SCAN misplaces such a shell.", "The remaining notes are on the crystal's structure and ground state.", "The gap in r²SCAN is typically 20 to 30% too narrow, by our tests."], "caution": "Some of these results are doubtful; see the notes after them.", "structure": {"cell": {"a": 9.696, "b": 3.186, "c": 11.295}, "sites": [["Sr", "4c", 0.2447, 0.25, 0.1537], ["Sc", "4c", 0.0697, 0.25, 0.39], ["Sc", "4c", 0.0787, 0.25, 0.8939], ["O", "4c", 0.0745, 0.25, 0.5737], ["O", "4c", 0.2925, 0.25, 0.8403], ["O", "4c", 0.3835, 0.25, 0.5205], ["O", "4c", 0.4782, 0.25, 0.2834]], "relaxed_in": "r²SCAN", "starting_structure": "a calculated one from the Alexandria database"}, "values": {"host_band_gap_eV": 5.15, "stable_charges": [3, 2, 1, 0], "transition_levels": [{"charges": "+3/+2", "above_valence_band_eV": 3.77, "below_conduction_band_eV": 1.39}, {"charges": "+2/+1", "above_valence_band_eV": 4.61, "below_conduction_band_eV": 0.54}, {"charges": "+1/0", "above_valence_band_eV": null, "below_conduction_band_eV": null}], "formation_energy_with_fermi_level_at_valence_band_top_eV": {"+3": -6.58, "+2": -2.82, "+1": 1.79, "0": null}, "formation_energy_with_fermi_level_in_mid_gap_eV": 1.15, "growth_for_these_energies": {"favours_the_defect": "most", "chemical_potentials_from_elements_at_0_K_eV": {"Sc": -0.28}, "in_equilibrium_with": ["elemental Sr", "solid Sc₂O₃ from the Materials Project"]}, "opposite_growth": {"chemical_potentials_from_elements_at_0_K_eV": {"Sc": -8.14}, "in_equilibrium_with": ["O₂ gas at 1000 K and 1 bar", "solid SrO from the Materials Project"], "adds_to_formation_energy_eV": 7.86}, "unpaired_electrons": {"+3": 0, "+2": 1, "+1": 0, "0": null}, "capture_of_a_carrier": {"charge_before": 2, "captures": "hole", "zero_phonon_line_eV": 3.77, "relaxation_energy_eV": 1.07, "mean_phonon_energy_meV": 61, "huang_rhys_factor": null, "classical_barrier_to_nonradiative_capture_eV": null, "emission_peak_if_radiative_eV": 2.69, "emission_width_at_300_K_eV": 0.66}}, "ground_state": {"method": "r²SCAN", "program": "our DFT code", "energy_above_hull_meV_per_atom": 0, "magnetic_order": "none"}, "notes_on_the_results": {"notes": ["Aligned by the mean electrostatic potential, HSE06's valence-band top lies 0.71 eV below r²SCAN's, and its conduction-band bottom 0.43 eV above r²SCAN's, whose gap is 4.01 eV with the supercell's settings. Unless it is said below, a deep level stays put while those edges move, so its depth changes by that edge's shift.", "The formation energies and levels are from single points in our DFT code with r²SCAN, at the same k-point, on the structures that VASP relaxed: the perfect cell's and the defect's at charges of +3, +2, +1, 0 and −1. The elements' energies are our DFT code's too, as the chemical potentials are. The structures, the spins, the orbitals that decide which states count and the relaxation that follows a capture are VASP's. So are r²SCAN's own gap and band edges above, and the energy by which the perfect crystal traps a carrier, which therefore compares only roughly with the energies here.", "At a charge of +3, it has 5 O at 1.90 to 2.23 Å. At a charge of +2, with one unpaired electron and 89% of the atoms' spin on two Sc, it has 5 O at 1.93 to 2.31 Å, and one Sc atom has moved 0.8 Å away from it. At a charge of +1, it has 4 O at 1.87 to 2.12 Å, and one Sc atom has moved 1.0 Å away from it. At a charge of 0, with three unpaired electrons and 74% of the atoms' spin on four Sc, it has 4 O at 1.93 to 2.05 Å, and one Sc atom has moved 1.0 Å away from it.", "From its element at 0 K, whatever else that would form, it costs 0.28 eV less.", "At a charge of +2 the defect can capture a hole from the valence-band top, which frees 3.77 eV. The atoms then move, by 3.8 amu^½ Å in mass-weighted distance, and give 1.07 eV to phonons, so the emission peaks at 2.69 eV. Of that relaxation, 0.32 eV is the correction for the cell's size, mostly for the ions' polarisation beyond it. The motion and its forces are only those within the cell. By the forces that set off that motion, the phonons' mean energy is 61 meV. That makes the band 0.60 eV wide at half its height in the cold, and 0.66 eV at 300 K. The classical barrier to capture and the Huang–Rhys factor are too sensitive to the small forces that were left on the initial structure to be given. Any error in HSE06's gap passes into these energies. Stiff modes rule the phonons' mean energy, so a Huang–Rhys factor made from it would be a lower bound. The hole is taken from its band's edge, though by this method it first traps itself in this crystal, by 0.41 eV, which would lower the zero-phonon line by as much. In our tests in GaN, this method's emission peaks were 0.15 to 0.9 eV too low.", "These numbers aren't settled, and are only for information. With the Fermi level at the valence-band top, the formation energy came out at 13.50 eV at a charge of −1.", "O₂ is taken as no richer than at 1000 K and 1 bar, and all else is at 0 K. With the Fermi level near enough to the valence-band top its energy is below zero, so it would form until it had pushed the Fermi level back.", "The charge +1 is stable by only 0.04 eV, which is within this method's error, so it may not be stable at all. Each charge's spin was chosen at a k-point that splits degenerate levels, and in PBEsol unless another came close there, so a higher one may be the true one. Only its likeliest places were calculated, so a lower one may have been missed. Only the nearest neighbours are listed, so longer bonds may be left out. HSE06 often makes so wide a gap too narrow, by a few tenths of an eV or, in the widest, by over 2 eV, so levels may lie further from one edge or both than is given, and one just inside the true gap may be missed. The edges' error also passes into the formation energies of charged states, and of those with a shallow or localised carrier.", "At some charges this defect may be lower with a carrier that traps itself beside it, since such a trap wasn't sought at every charge. So the values that this is likeliest to change aren't given, and the others are for the structures that were found.", "The remaining notes are on the crystal's structure and ground state.", "Only estimates put some other structures of this formula higher, so one may still be lower. They rest partly on a stored DFT result in ABINIT's r²SCAN, shifted by a fit to the scale of our DFT code's r²SCAN, and partly on a structure that a learned potential relaxed, and DFT didn't."]}, "run_times": {"this_property": ["Our DFT code, r²SCAN single point (28 atoms, 24 k-points): 12 s on 4 vCPUs (AMD EPYC).", "Our DFT code, HSE06 single point with band energies (28 atoms, 24 k-points, bands at 1 k-point): 1.9 min on 16 vCPUs (AMD EPYC).", "Our DFT code, r²SCAN single point with band energies (28 atoms, 81 k-points, bands at 4 k-points): 7 s on 16 vCPUs (AMD EPYC).", "Our DFT code, r²SCAN DFPT Γ-point phonons, permittivity and Born charges with their ground state (28 atoms, 24 k-points, further k-points of its own for the field's response): 60 s on 16 vCPUs (AMD EPYC).", "pydefect, finite-size charge corrections, 20 runs: 2 to 4 s each on 4 vCPUs (AMD EPYC), summing to 56 s.", "Our DFT code, r²SCAN single point, 6 runs (1 k-point): from 29 s (84 atoms) to 2.1 min (85 atoms, spin-polarised) on 4 vCPUs (Intel Xeon), summing to 7.7 min.", "Its runs, timed or not, include those on the perfect crystal, and any on an element, but not those behind its hull of competing phases."]}}